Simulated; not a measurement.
{"property": "migration barrier of a dopant or an impurity", "host": "GaAs", "host_structure": "zinc-blende", "guest": "V", "defect": "interstitial V", "charge": 2, "unpaired_electrons": 3, "choice_of_charge": "A rough first look in r²SCAN tried the charges +2, +1 and 0. This one was taken as the lowest of those over part of the gap. It needn't be the stable one at a given Fermi level.", "definition": "The highest point of the lowest path that was found on which the guest can travel without end in at least one direction, counted from the defect's lowest form (a form is a relaxed local minimum), at a fixed charge and spin. As for diffusion in equilibrium, the path needn't pass through that form, though a guest that starts there has to get out of it first. The guest may take a host atom's site while that atom stays beside it (within 3.3 Å for the lowest form, unless the path has a lower one, and about 4.7 Å on the way, or 0.3 Å more in the larger cell). It leaves out the energy to form the defect, and any trapping at others.", "method": "Plane-wave PAW DFT in our DFT code, on the host's r²SCAN lattice, with the supercell fixed and all atoms free. Forms were relaxed from many starts and joined by climbing-image elastic bands, in r²SCAN at 420 eV, in 64 sites with 2×2×2 k-points. The search then went on from its low forms and hops in 216 sites with one mean-value k-point. In all it took 98 relaxations and 38 bands in r²SCAN. r²SCAN's barrier is from single points on the deciding structures, at 520 eV with 2×2×2 k-points. HSE06's adds to each of those the change from r²SCAN to HSE06 in the 64-site cell, where both relaxed the forms and the bands. HSE06 had no search of its own. The number of unpaired electrons was held, and a path on which it changes could be lower. A charged cell has a uniform background, and no correction, which would nearly cancel in a barrier. There is no zero-point, thermal, spin–orbit or added dispersion term.", "known_errors": "Against measured barriers of interstitials, r²SCAN missed 13 in covalent semiconductors, mostly silicon, by 0.11 eV on average (at worst 0.75 too low); 5 of H, Li and He in TiO₂, SnO₂ and In₂O₃ by 0.42 eV on average (at worst 1.15 too low); and 10 loosely measured ones, most in nitrides, by 0.43 eV on average (at worst 1.15 too low). HSE06 did about as well. None was of a halogen or in HfO₂, ZrO₂ or Al₂O₃, and a measured barrier can include trapping or be along a harder direction. The search can miss a lower form or path. A second one, with other random starts and twice the effort, moved 3 of 97 barriers by over 0.1 eV. VASP, on the same structures, came within 0.02 eV of 18 r²SCAN barriers of closed-shell defects in hosts with a gap, on average, and 0.11 at worst.", "migration_barrier_eV": {"r2SCAN": 1.44, "HSE06": 1.5}, "r2SCAN_barrier_is_for_travel": "in all three dimensions", "directions": {"about": "These are r²SCAN's as relaxed, and those by extent count from form A. Directions and planes are in the conventional cell, and stand for their equivalents, which together may span more dimensions than one path does. All but the lowest had a lighter search, and so are upper bounds.", "r2SCAN_barriers_by_extent_of_travel_eV": {"in all three dimensions": 1.42}}, "path": {"about": "Structures and energies here are r²SCAN's as relaxed, before the final single points, and energies count from form A. A letter stands for all of a form's copies by symmetry, and a hop may be taken either way. Up to five of the lowest forms are listed, with those on the path. Other atoms than those named may lie well off their sites.", "forms": {"A": {"r2SCAN_energy_eV": 0.0, "is": "V between the sites. Nearest to the guest are 4 Ga at 2.65 to 2.66 Å and 6 As at 2.82 Å."}, "B": {"r2SCAN_energy_eV": 0.72, "is": "V between the sites. Nearest to the guest are 4 As at 2.51 to 2.54 Å and 6 Ga at 2.93 to 2.94 Å."}, "C": {"r2SCAN_energy_eV": 1.65, "is": "V on a site of Ga, with a displaced Ga atom 2.5 Å from it. Nearest to the guest are 4 As at 2.49 to 2.51 Å and 1 Ga at 2.50 Å."}}, "hops": [{"hop": 1, "between": ["A", "B"], "largest_moves": "V by 2.5 Å", "r2SCAN_energies_along_it_eV": [0.0, 0.25, 1.07, 1.42, 1.02, 0.72], "is_the_highest": true, "its_moments_or_occupations_change_on_the_way": true}], "a_sequence_of_hops_that_repeats": [1, 1], "at_the_highest_saddle": "Nearest to the guest are 3 As at 2.44 to 2.50 Å and 3 Ga at 2.56 to 2.62 Å."}, "other_spins_with_energies_over_this_lowest_form": [{"unpaired_electrons": 1, "lowest_form_eV": {"r2SCAN_in_the_smaller_cell": 0.79}, "top_of_its_path_eV": {"r2SCAN_in_the_smaller_cell": 1.95}}], "r2SCAN_as_relaxed_by_sites_in_the_supercell_eV": {"64": 1.45, "216": 1.42, "64, for the larger cell's form and saddle": 1.45}, "structures": {"about": "The cells are the host's r²SCAN ones. The atoms are those within 4.5 Å of the guest, in Å from it, as r²SCAN relaxed them. The saddle needn't lie beside the lowest form.", "space_group": "F-43m (216)", "conventional_cell_ang": [[5.667, 0.0, 0.0], [0.0, 5.667, 0.0], [0.0, 0.0, 5.667]], "supercell_ang": [[0.0, 0.0, 17.001], [17.001, 0.0, 0.0], [0.0, 17.001, 0.0]], "lowest_form": ["V 0.00 0.00 0.00", "Ga -1.53 1.53 1.53", "Ga 1.53 1.53 -1.53", "Ga -1.53 -1.53 -1.54", "Ga 1.53 -1.53 1.53", "As 0.00 -2.82 0.00", "As 0.00 0.00 2.82", "As 2.82 0.00 0.00", "As 0.00 2.82 0.00", "As -2.82 0.00 0.00", "As 0.00 0.00 -2.82"], "highest_saddle": ["V 0.00 0.00 0.00", "As -0.72 -0.72 2.22", "As -0.79 2.27 -0.69", "As 2.27 -0.79 -0.69", "Ga 0.77 0.77 -2.32", "Ga 0.86 -2.36 0.75", "Ga -2.36 0.86 0.75", "Ga -2.11 -2.11 -2.11", "As 2.12 2.12 2.12", "As -3.56 -0.70 -0.70", "As -0.69 -3.56 -0.70", "As -0.71 -0.71 -3.57", "Ga 0.74 0.73 3.60", "Ga 0.72 3.61 0.74", "Ga 3.61 0.72 0.74"]}, "warnings_in_any_run_including_those_set_aside": {"cutoff_below_recommended": "The cutoff of 420 eV is below the recommended 500 eV.", "changed_orbitals": "An atom's p, d or f electrons moved to other orbitals or atoms between two SCF runs.", "neb_electronic_states": "The barrier may be based on energies from two different electronic states.", "neb_end_point": "The last end point is at least 0.574 eV higher than another geometry on the same side of the energy maximum, so the barrier from this end point is underestimated.", "changed_spin": "The magnetic moment of an atom or the cell changed by 1.3 Bohr magnetons between two SCF runs.", "unstable_start": "The SCF energy dropped by 0.259 eV from the starting state, which is more than expected."}, "run_times": ["a first look at one charge, with several r²SCAN relaxations side by side, in our DFT code (65 atoms): 2,623 s on 16 vCPUs (AMD EPYC).", "a stretch of the search, which is many r²SCAN relaxations and elastic bands, in our DFT code, 9 runs (65 to 217 atoms): 1,343 to 7,100 s each on 32 vCPUs (AMD EPYC, Intel Xeon).", "r²SCAN single point, in our DFT code, 6 runs (65 atoms): 82 to 166 s each on 16 vCPUs (AMD EPYC, Intel Xeon).", "r²SCAN single point, at the higher cutoff and on the finer mesh, in our DFT code, 2 runs (217 atoms): 726 to 856 s each on 32 vCPUs (AMD EPYC).", "relaxations in r²SCAN and then in HSE06, in our DFT code (65 atoms): 804 s on 16 vCPUs (AMD EPYC).", "elastic bands in r²SCAN and then in HSE06, with their ends' relaxations, in our DFT code, 2 runs (65 atoms): 2,792 to 11,312 s each on 32 vCPUs (AMD EPYC, Intel Xeon).", "HSE06 single point, in our DFT code (65 atoms): 963 s on 16 vCPUs (AMD EPYC).", "HSE06 single point, in our DFT code (65 atoms): 488 s on 32 vCPUs (AMD EPYC)."]}